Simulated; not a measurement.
{"material": "Ba(110) on B-ended HfB₂(0001) (aluminium diboride structure)", "family": "metal films on borides", "design": {"metal": "Ba(110)", "substrate": "HfB2(0001):B"}, "interface": "Ba(110) on B-ended HfB₂(0001) (aluminium diboride structure)", "metal_structure": "bcc", "model": "A clean film on a clean face, at 0 K. It is strained to a common cell with at least six of its atoms to a layer, and never to a smaller one or a multiple of that, even where the two lattices match, so it usually meets the face at many different sites. The work of adhesion is the work to part them, or twice the metal's surface energy if that is less. The contact angle follows from it by the Young–Dupré equation.", "method": "r²SCAN+rVV10 with PAW at 450 eV, in the DFT code. The learned potential PET-MAD searched for the face's reconstruction and the film's placing, and DFT relaxed the lowest that it found, with the ceramic's lower half held and the film's outer layers rigid. There is no dipole correction. Each material's crystal and surface energy, and an insulator's band edges, were calculated once beforehand, and aren't among this design's timed runs.", "check_against_measurements": {"summary": "The work of adhesion was compared with published wetting, mostly read at second hand (Samsonov 1973, Passerone 2006 and 2007, and others). Nearly all is of liquid drops, whose works were divided by 0.78, the median ratio of the liquids' measured tensions to the calculated surface energies. On 18 pairs, changes were 1.21 J/m² off, against 1.36 for predicting none. All 18 were calculated to wet fully, though 13 were measured at over 90°, perhaps on oxidised faces. Each value is then twice the metal's surface energy, whatever the substrate. With one disputed pair, Cu on TiB₂, the method is no better than predicting no change. The height is unchecked. Those pairs are all on TiB₂, ZrB₂ and HfB₂, so the other borides are unchecked, as are films of Sb, Bi and compounds.", "properties": {"work of adhesion": {"bar": "missed, with an error in a change of 1.21 J/m² where at most 0.45 was allowed, and 55% of signs right where 80% were needed", "least_change_taken_as_resolved": "1.3 J/m²"}}}, "work_of_adhesion_J_per_m2": 0.8, "work_to_part_J_per_m2": 3.19, "work_to_part_before_sides_relax_J_per_m2": 3.41, "work_to_part_by_PET_MAD_J_per_m2": 2.5, "given_back_as_sides_relax_J_per_m2": {"film": 0.14, "ceramic": 0.09}, "contact_angle_degrees": 0, "metal_surface_energy_J_per_m2": 0.4, "ceramic_surface_energy_mean_of_both_faces_J_per_m2": 4.41, "first_layer_above_highest_ceramic_atom_angstrom": 2.34, "first_layer_to_nearest_ceramic_atom": {"Ba–Hf": {"least_angstrom": 4.06, "mean_angstrom": 4.18, "film_atoms": 6, "film_atoms_near_the_least": 6, "near_means_within_angstrom": 0.35}, "Ba–B": {"least_angstrom": 2.68, "mean_angstrom": 2.77, "film_atoms": 6, "film_atoms_near_the_least": 6, "near_means_within_angstrom": 0.35}}, "in_the_top_angstrom_of_a_cell_of_the_bare_face": "2 B", "area_angstrom2": 102.0, "film_principal_strains": [-0.0018, -0.0404], "angle_as_laid_between_film_shortest_in_plane_bond_and_face_shortest_repeat_degrees": 0.0, "k_mesh": [3, 2, 1], "structure_relaxed_by_PET_MAD": {"cell_angstrom": [[-1.566, 8.138, 0.0], [-12.529, 0.0, 0.0], [0.0, 0.0, 32.957]], "elements": ["Hf", "Hf", "Hf", "Hf", "Hf", "Hf", "Hf", "Hf", "Hf", "Hf", "Hf", "Hf", "B", "B", "B", "B", "B", "B", "B", "B", "B", "B", "B", "B", "B", "B", "B", "B", "B", "B", "B", "B", "B", "B", "B", "B", "Hf", "Hf", "Hf", "Hf", "Hf", "Hf", "Hf", "Hf", "Hf", "Hf", "Hf", "Hf", "B", "B", "B", "B", "B", "B", "B", "B", "B", "B", "B", "B", "B", "B", "B", "B", "B", "B", "B", "B", "B", "B", "B", "B", "Hf", "Hf", "Hf", "Hf", "Hf", "Hf", "Hf", "Hf", "Hf", "Hf", "Hf", "Hf", "B", "B", "B", "B", "B", "B", "B", "B", "B", "B", "B", "B", "B", "B", "B", "B", "B", "B", "B", "B", "B", "B", "B", "B", "Ba", "Ba", "Ba", "Ba", "Ba", "Ba", "Ba", "Ba", "Ba", "Ba", "Ba", "Ba", "Ba", "Ba", "Ba", "Ba", "Ba", "Ba", "Ba", "Ba", "Ba", "Ba", "Ba", "Ba"], "positions_angstrom": [[-9.397, 0.0, 5.5], [-10.963, 2.713, 5.5], [-12.529, 5.426, 5.5], [-6.264, 0.0, 5.5], [-7.831, 2.713, 5.5], [-9.397, 5.426, 5.5], [-3.132, 0.0, 5.5], [-4.698, 2.713, 5.5], [-6.264, 5.426, 5.5], [-12.529, 0.0, 5.5], [-1.566, 2.713, 5.5], [-3.132, 5.426, 5.5], [-9.396, 1.808, 7.176], [-10.962, 4.521, 7.176], [-12.529, 7.234, 7.176], [-6.264, 1.808, 7.176], [-7.83, 4.521, 7.176], [-9.396, 7.234, 7.176], [-3.132, 1.808, 7.176], [-4.698, 4.521, 7.176], [-6.264, 7.234, 7.176], [-12.529, 1.808, 7.176], [-1.566, 4.521, 7.176], [-3.132, 7.234, 7.176], [-7.831, 0.905, 7.176], [-9.398, 3.617, 7.176], [-10.964, 6.33, 7.176], [-4.699, 0.905, 7.176], [-6.265, 3.617, 7.176], [-7.831, 6.33, 7.176], [-1.567, 0.905, 7.176], [-3.133, 3.617, 7.176], [-4.699, 6.33, 7.176], [-10.964, 0.905, 7.176], [-12.53, 3.617, 7.176], [-1.567, 6.33, 7.176], [-9.397, 0.0, 8.914], [-10.963, 2.713, 8.914], [-12.529, 5.425, 8.914], [-6.265, 0.0, 8.914], [-7.831, 2.713, 8.914], [-9.397, 5.425, 8.914], [-3.132, 0.0, 8.914], [-4.698, 2.713, 8.914], [-6.265, 5.425, 8.914], [0.0, 0.0, 8.914], [-1.566, 2.713, 8.914], [-3.132, 5.425, 8.914], [-9.4, 1.808, 10.651], [-10.964, 4.517, 10.648], [-12.535, 7.237, 10.652], [-6.26, 1.803, 10.656], [-7.826, 4.521, 10.649], [-9.393, 7.235, 10.647], [-3.127, 1.803, 10.669], [-4.697, 4.519, 10.659], [-6.259, 7.234, 10.665], [-12.531, 1.806, 10.667], [-1.568, 4.517, 10.659], [-3.133, 7.239, 10.669], [-7.826, 0.9, 10.647], [-9.399, 3.616, 10.645], [-10.963, 6.331, 10.652], [-4.691, 0.898, 10.665], [-6.258, 3.618, 10.648], [-7.826, 6.331, 10.656], [-1.568, 0.902, 10.674], [-3.128, 3.614, 10.661], [-4.698, 6.334, 10.666], [-10.967, 0.905, 10.657], [-12.532, 3.614, 10.658], [-1.567, 6.335, 10.66], [-9.397, 0.004, 12.395], [-10.965, 2.717, 12.421], [-12.526, 5.427, 12.393], [-6.26, -0.006, 12.428], [-7.827, 2.713, 12.378], [-9.395, 5.426, 12.387], [-3.132, -0.001, 12.475], [-4.693, 2.701, 12.411], [-6.262, 5.426, 12.424], [-0.001, 0.01, 12.452], [-1.563, 2.707, 12.448], [-3.137, 5.433, 12.409], [-9.379, 1.804, 14.089], [-10.959, 4.548, 14.027], [-12.497, 7.224, 14.013], [-6.275, 1.818, 14.12], [-7.846, 4.515, 14.068], [-9.411, 7.218, 14.01], [-3.139, 1.823, 14.15], [-4.686, 4.513, 14.076], [-6.292, 7.213, 14.165], [-12.51, 1.827, 14.221], [-1.557, 4.549, 14.034], [-3.118, 7.218, 14.154], [-7.84, 0.924, 14.007], [-9.37, 3.62, 14.008], [-10.955, 6.332, 14.128], [-4.724, 0.914, 14.155], [-6.269, 3.594, 13.994], [-7.842, 6.308, 14.135], [-1.552, 0.914, 14.208], [-3.15, 3.628, 14.048], [-4.699, 6.3, 14.147], [-10.935, 0.922, 14.115], [-12.517, 3.635, 14.116], [-1.562, 6.312, 14.06], [-13.581, 7.698, 16.459], [-8.683, 8.146, 16.492], [-4.782, 8.079, 16.476], [-12.11, 11.338, 16.438], [-7.812, 12.677, 16.511], [-15.983, 11.539, 16.511], [-14.47, 9.965, 20.407], [-10.247, 10.13, 20.424], [-6.136, 10.092, 20.295], [-11.515, 5.936, 20.192], [-7.339, 6.074, 20.49], [-3.217, 5.916, 20.312], [-13.03, 8.007, 23.915], [-8.853, 8.007, 23.915], [-4.677, 8.007, 23.915], [-11.724, 12.076, 23.915], [-7.548, 12.076, 23.915], [-15.901, 12.076, 23.915], [-14.465, 10.042, 27.457], [-10.289, 10.042, 27.457], [-6.112, 10.042, 27.457], [-11.594, 5.973, 27.457], [-7.418, 5.973, 27.457], [-3.241, 5.973, 27.457]]}, "structure_relaxed_by_DFT": {"cell_angstrom": [[-1.566, 8.138, 0.0], [-12.529, 0.0, 0.0], [0.0, 0.0, 32.957]], "elements": ["Hf", "Hf", "Hf", "Hf", "Hf", "Hf", "Hf", "Hf", "Hf", "Hf", "Hf", "Hf", "B", "B", "B", "B", "B", "B", "B", "B", "B", "B", "B", "B", "B", "B", "B", "B", "B", "B", "B", "B", "B", "B", "B", "B", "Hf", "Hf", "Hf", "Hf", "Hf", "Hf", "Hf", "Hf", "Hf", "Hf", "Hf", "Hf", "B", "B", "B", "B", "B", "B", "B", "B", "B", "B", "B", "B", "B", "B", "B", "B", "B", "B", "B", "B", "B", "B", "B", "B", "Hf", "Hf", "Hf", "Hf", "Hf", "Hf", "Hf", "Hf", "Hf", "Hf", "Hf", "Hf", "B", "B", "B", "B", "B", "B", "B", "B", "B", "B", "B", "B", "B", "B", "B", "B", "B", "B", "B", "B", "B", "B", "B", "B", "Ba", "Ba", "Ba", "Ba", "Ba", "Ba", "Ba", "Ba", "Ba", "Ba", "Ba", "Ba", "Ba", "Ba", "Ba", "Ba", "Ba", "Ba", "Ba", "Ba", "Ba", "Ba", "Ba", "Ba"], "positions_angstrom": [[-9.397, 0.0, 5.5], [-10.963, 2.713, 5.5], [-12.529, 5.426, 5.5], [-6.264, 0.0, 5.5], [-7.831, 2.713, 5.5], [-9.397, 5.426, 5.5], [-3.132, 0.0, 5.5], [-4.698, 2.713, 5.5], [-6.264, 5.426, 5.5], [-12.529, 0.0, 5.5], [-1.566, 2.713, 5.5], [-3.132, 5.426, 5.5], [-9.396, 1.808, 7.176], [-10.962, 4.521, 7.176], [-12.529, 7.234, 7.176], [-6.264, 1.808, 7.176], [-7.83, 4.521, 7.176], [-9.396, 7.234, 7.176], [-3.132, 1.808, 7.176], [-4.698, 4.521, 7.176], [-6.264, 7.234, 7.176], [-12.529, 1.808, 7.176], [-1.566, 4.521, 7.176], [-3.132, 7.234, 7.176], [-7.831, 0.905, 7.176], [-9.398, 3.617, 7.176], [-10.964, 6.33, 7.176], [-4.699, 0.905, 7.176], [-6.265, 3.617, 7.176], [-7.831, 6.33, 7.176], [-1.567, 0.905, 7.176], [-3.133, 3.617, 7.176], [-4.699, 6.33, 7.176], [-10.964, 0.905, 7.176], [-12.53, 3.617, 7.176], [-1.567, 6.33, 7.176], [-9.397, 0.0, 8.914], [-10.963, 2.713, 8.914], [-12.529, 5.425, 8.914], [-6.265, 0.0, 8.914], [-7.831, 2.713, 8.914], [-9.397, 5.425, 8.914], [-3.132, 0.0, 8.914], [-4.698, 2.713, 8.914], [-6.265, 5.425, 8.914], [0.0, 0.0, 8.914], [-1.566, 2.713, 8.914], [-3.132, 5.425, 8.914], [-9.4, 1.81, 10.652], [-10.965, 4.519, 10.646], [-12.534, 7.241, 10.646], [-6.261, 1.807, 10.656], [-7.827, 4.523, 10.65], [-9.394, 7.238, 10.643], [-3.129, 1.805, 10.663], [-4.698, 4.523, 10.659], [-6.261, 7.237, 10.659], [-12.532, 1.808, 10.664], [-1.568, 4.52, 10.654], [-3.135, 7.241, 10.663], [-7.829, 0.901, 10.645], [-9.399, 3.618, 10.644], [-10.964, 6.333, 10.653], [-4.693, 0.9, 10.66], [-6.261, 3.618, 10.643], [-7.827, 6.333, 10.657], [-1.568, 0.903, 10.667], [-3.13, 3.614, 10.657], [-4.699, 6.335, 10.662], [-10.968, 0.905, 10.653], [-12.533, 3.614, 10.655], [-1.569, 6.335, 10.66], [-9.398, 0.007, 12.39], [-10.966, 2.715, 12.405], [-12.53, 5.429, 12.377], [-6.259, -0.002, 12.413], [-7.831, 2.714, 12.371], [-9.398, 5.426, 12.376], [-3.131, 0.001, 12.448], [-4.695, 2.701, 12.392], [-6.264, 5.431, 12.409], [-0.004, 0.01, 12.432], [-1.565, 2.707, 12.428], [-3.135, 5.435, 12.391], [-9.385, 1.809, 14.091], [-10.965, 4.547, 14.002], [-12.508, 7.224, 13.995], [-6.277, 1.817, 14.098], [-7.847, 4.518, 14.049], [-9.408, 7.222, 13.987], [-3.14, 1.82, 14.119], [-4.686, 4.514, 14.053], [-6.289, 7.22, 14.143], [-12.514, 1.827, 14.178], [-1.556, 4.544, 14.009], [-3.12, 7.227, 14.126], [-7.837, 0.921, 14.001], [-9.38, 3.619, 13.997], [-10.962, 6.334, 14.093], [-4.72, 0.915, 14.138], [-6.272, 3.599, 13.959], [-7.845, 6.314, 14.105], [-1.552, 0.916, 14.17], [-3.152, 3.626, 14.018], [-4.701, 6.308, 14.116], [-10.944, 0.924, 14.086], [-12.52, 3.636, 14.092], [-1.564, 6.316, 14.063], [-13.426, 7.725, 16.522], [-8.744, 8.05, 16.521], [-4.745, 8.067, 16.503], [-12.082, 11.536, 16.504], [-7.8, 12.517, 16.528], [-16.071, 11.646, 16.526], [-14.481, 10.012, 20.522], [-10.308, 10.023, 20.484], [-6.143, 10.038, 20.463], [-11.603, 5.932, 20.42], [-7.449, 5.963, 20.534], [-3.267, 5.952, 20.452], [-13.027, 8.01, 24.025], [-8.851, 8.01, 24.025], [-4.674, 8.01, 24.025], [-11.722, 12.079, 24.025], [-7.546, 12.079, 24.025], [-15.898, 12.079, 24.025], [-14.463, 10.044, 27.567], [-10.286, 10.044, 27.567], [-6.11, 10.044, 27.567], [-11.592, 5.976, 27.567], [-7.415, 5.976, 27.567], [-3.239, 5.976, 27.567]]}, "work_of_adhesion_is_capped": "The calculated work to part is larger than the metal's own work of cohesion, so the work of adhesion is the latter. The work to part is the interface's, and a margin of under about 0.1 J/m² doesn't settle which would break first.", "run_times": ["search of a film's placings with PET-MAD (132 atoms): 133 s on 16 vCPUs (AMD EPYC).", "r²SCAN+rVV10 relaxation of a slab, 5 runs (24 to 132 atoms): 13 to 268 s each on 16 vCPUs (AMD EPYC, Intel Xeon)."]}